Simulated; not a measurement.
{"formula": "Ca5MnBr12", "space_group": "C2/m", "property": "electric field gradients and quadrupole couplings", "method": {"name": "r²SCAN+U+rVV10 (U = 1.7 eV on Mn)", "program": "dft", "known_error": "In our tests on 74 crystals, none a known magnet or with a U, 83 quadrupole couplings lay typically 10% from the measured ones, but small ones can be far off, and in four salts with nearly degenerate d orbitals Fe's Mössbauer splittings were mostly 1.6 to 3 times too large."}, "notes": ["The gradients are for atoms at rest. Vzz is the tensor's principal value of largest size. A coupling is the size of eQVzz/h, for the isotope's tabulated quadrupole moment Q (Stone, IAEA, INDC(NDS)-0833, 2021). A site's number counts its element's sites in the structure's order.", "The gradients are those of the magnetic state, whose order, uneven filling of the orbitals or slight distortion can give a site a gradient or an asymmetry that the structure's symmetry forbids. Where it makes a site's atoms differ, the largest is given. An NQR line leaves out the hyperfine field of that order, which would split it.", "The remaining notes are on the crystal's structure and ground state.", "In our tests on five chlorides and bromides, the gap in r²SCAN with a U was up to 1.5 eV too narrow.", "r²SCAN+U+rVV10 can choose the wrong magnetic order, or give one to a crystal that really has none."], "caution": "The crystal's structure or ground state is in some doubt; see the notes after the results.", "structure": {"cell": {"a": 7.205, "b": 12.479, "c": 12.752, "beta": 79.15}, "sites": [["Ca", "2a", 0, 0, 0], ["Ca", "4g", 0, 0.3334, 0], ["Ca", "4h", 0, 0.1667, 0.5], ["Mn", "2d", 0, 0.5, 0.5], ["Br", "4i", 0.1448, 0, 0.6213], ["Br", "4i", 0.2904, 0, 0.1269], ["Br", "8j", 0.117, 0.3426, 0.6213], ["Br", "8j", 0.2086, 0.167, 0.873]], "relaxed_in": "r²SCAN+U+rVV10 (U = 1.7 eV on Mn)", "starting_structure": "a calculated one from the Alexandria database"}, "values": {"sites": {"Ca1": {"Vzz_1e21_V_per_m2": 0.52, "asymmetry": 0.12, "isotope": "43Ca", "quadrupole_coupling_size_MHz": 0.509, "highest_NQR_line_MHz": 0.109}, "Ca2": {"Vzz_1e21_V_per_m2": 0.51, "asymmetry": 0.05, "isotope": "43Ca", "quadrupole_coupling_size_MHz": 0.504, "highest_NQR_line_MHz": 0.108}, "Ca3": {"Vzz_1e21_V_per_m2": 1.01, "asymmetry": 0.0, "isotope": "43Ca", "quadrupole_coupling_size_MHz": 0.998, "highest_NQR_line_MHz": 0.214}, "Mn": {"Vzz_1e21_V_per_m2": 0.62, "asymmetry": 0.01, "isotope": "55Mn", "quadrupole_coupling_size_MHz": 4.95, "highest_NQR_line_MHz": 1.49}, "Br1": {"Vzz_1e21_V_per_m2": 7.03, "asymmetry": 0.39, "Vzz_axis": "at 16° to its shortest bond (to Mn)", "isotope": "79Br", "quadrupole_coupling_size_MHz": 52.4, "highest_NQR_line_MHz": 26.9}, "Br2": {"Vzz_1e21_V_per_m2": -1.44, "asymmetry": 0.08, "Vzz_axis": "at 50° to its shortest bond (to Ca)", "isotope": "79Br", "quadrupole_coupling_size_MHz": 10.8, "highest_NQR_line_MHz": 5.39}, "Br3": {"Vzz_1e21_V_per_m2": 7.03, "asymmetry": 0.39, "Vzz_axis": "at 16° to its shortest bond (to Mn)", "isotope": "79Br", "quadrupole_coupling_size_MHz": 52.5, "highest_NQR_line_MHz": 26.9}, "Br4": {"Vzz_1e21_V_per_m2": -1.54, "asymmetry": 0.07, "Vzz_axis": "at 50° to its shortest bond (to Ca)", "isotope": "79Br", "quadrupole_coupling_size_MHz": 11.5, "highest_NQR_line_MHz": 5.75}}}, "ground_state": {"method": "r²SCAN+U+rVV10", "program": "dft", "energy_above_hull_meV_per_atom": 8, "magnetic_order": "ferromagnetic", "kind_of_order_is_decided_in_this_method": false}, "notes_on_the_results": {"notes": ["By Löwdin's projections, Br1's p orbital along the axis of Vzz holds 1.82 electrons, and the two across it 1.85 each on average; Br3's p orbital along the axis of Vzz holds 1.82 electrons, and the two across it 1.85 each on average; Br4's p orbital along the axis of Vzz holds 1.83 electrons, and the two across it 1.82 each on average. These counts move charge from anions to cations, so they compare only between sites with like neighbours, and to about 0.03 electron. In our tests an imbalance of under 0.2 electron followed the gradient poorly.", "The remaining notes are on the crystal's structure and ground state.", "The magnetic order is undecided, since the lowest states are too close to rank with confidence. The spins lie 7.2 Å or more apart and hardly couple, so they would be paramagnetic at all but the lowest temperatures.", "The gap depends on the order: in r²SCAN+U+rVV10 and on the same k-points, another state, with opposed spins and no net moment, has a gap that is 0.10 eV wider."]}, "run_times": {"this_property": ["r²SCAN+U+rVV10 single point with electric field gradients (18 atoms, 108 k-points, spin-polarised): 53 s on 16 vCPUs (Intel Xeon).", "r²SCAN+U+rVV10 single point (18 atoms, 108 k-points, spin-polarised): 30 s on 16 vCPUs (AMD EPYC).", "Together these used 22 vCPU-minutes."]}}